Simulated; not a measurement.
{"formula": "Li4PaU3S8", "space_group": "R-3m", "property": "band gap", "method": {"name": "HSE06, without phonons or spin–orbit coupling", "program": "dft", "known_error": "In our tests HSE06 left no gap in two magnets that are measured to have one of about 1 eV or more."}, "notes": ["The calculation keeps the crystal's symmetry, so it could miss a gap that needs orbitals or charges to order, or atoms to pair.", "The remaining notes are on the crystal's structure and ground state.", "Few compounds of Pa have been made, so a missing competing phase is likelier than usual.", "A partly filled 5f shell has several states in r²SCAN, and a calculation can end in one that is up to 0.1 eV per atom above the lowest, with another gap and another ranking of the magnetic orders.", "The ground state's moments on protactinium and uranium are the spins alone, without the orbital moments that spin–orbit coupling brings. The real moments on protactinium and uranium, and their order, may be quite different, or they may vanish.", "r²SCAN puts the filled 5f levels of protactinium and uranium too high and the empty ones too low, which can close a gap.", "r²SCAN can give a metal moments that are too large, or that the real one lacks, and can choose the wrong order."], "caution": "Some of these results are doubtful; see the notes after them.", "values": {"band_gap_eV": 0.0}, "structure": {"cell": {"a": 7.816, "c": 18.978}, "sites": [["Li", "3a", 0, 0, 0], ["Li", "9e", 0.5, 0, 0], ["Pa", "3b", 0, 0, 0.5], ["U", "9d", 0.5, 0, 0.5], ["S", "6c", 0, 0, 0.2533], ["S", "18h", 0.1648, 0.8352, 0.5864]], "relaxed_in": "r²SCAN", "starting_structure": "a calculated one from the Alexandria database"}, "ground_state": {"method": "r²SCAN", "program": "dft", "energy_above_hull_meV_per_atom": 49, "band_gap_eV": 0.0, "band_gap_with_spin_orbit_eV": 0.0, "magnetic_order": "antiferromagnetic"}, "notes_on_the_results": {"notes": ["HSE06's state is the lower of two that were found with the d or f orbitals filled differently, by 7 meV per atom."]}, "run_times": {"this_property": ["HSE06 single point with band energies, 3 runs (32 atoms, 36 k-points, bands at 6 k-points, spin-polarised): 21 to 25 min each on 32 vCPUs (Intel Xeon), summing to 70 min.", "PBEsol+U single point, 7 runs (32 atoms, 4 k-points, spin-polarised): 30 s to 13 min each on 4 vCPUs (Intel Xeon), summing to 47 min.", "PBEsol+U search for the lowest filling of the orbitals (32 atoms, 4 k-points, spin-polarised, light settings): 4.8 min on 4 vCPUs (Intel Xeon).", "PBEsol+U single point, with its SCF unconverged (32 atoms, 4 k-points, spin-polarised): 10 min on 4 vCPUs (Intel Xeon).", "HSE06 single point with band energies, with its SCF unconverged, 2 runs (32 atoms, 36 k-points, bands at 6 k-points, spin-polarised): 11 to 15 min each on 32 vCPUs (Intel Xeon).", "Together these used 55 vCPU-hours."]}}